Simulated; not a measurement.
{"material": "amorphous Ta₀.₉Be₀.₁O₂.₃₅ on monolayer MoS₂", "family": "amorphous insulators on monolayer channels", "design": {"channel": "MoS2", "host": "Ta", "guest": "Be", "share": 0.1, "nitrogen": 0}, "what": "one periodic stack of amorphous Ta₀.₉Be₀.₁O₂.₃₅ and monolayer MoS₂, with two interfaces", "formula": "Be3Mo12Ta30H8O82S24", "method": "A stack is periodic, with one perfect trigonal prismatic sheet of 12 formula units between the two faces of a film of the insulator. The film was melted and quenched alone by the learned potential PET-MAD, with every mass set to 25 u, and four hydrogens on each face, which extra anions balance (two H₂O in an oxide). Restraints kept it within 21 Å, the anions apart, and each hydrogen on an anion near its face. That potential, with D3's dispersion, laid the sheet on the film and set the stack's height. Then r²SCAN+rVV10 relaxed its atoms for up to about eight steps at Γ, and r²SCAN at one other k-point lined up the sheet and the film's middle by the potentials at their atoms. The insulator's edges are medians over 6 cells of the glass alone, which PET-MAD quenched and r²SCAN relaxed. They are from PBE0 with 1/ε∞ of exact exchange, in one snapshot of PET-MAD's zero-point and 300 K vibrations. The sheet is cut from the 2H crystal, as r²SCAN+rVV10 relaxes that. Its edges are the free sheet's in HSE06, each moved as spin–orbit coupling moves r²SCAN's. The code is our DFT code, but for the crystal, the spin–orbit shifts and the glass's ε∞, which are VASP's.", "check_against_measurements": {"summary": "This method failed its check, against 20 barriers for holes by photoemission on MoS₂ and WS₂ of one or more layers. A change of insulator was 1.31 eV off (root mean square), where 0.5 was allowed and predicting no change gives 1.28. The values were 1.0 eV off, and the worst, one each of TiO₂ and ZnO, 2.5 eV. Three changes of channel on silica were 0.95 eV off, against 0.57. Six conduction edges by internal photoemission were from 0.4 eV too low to 1.4 eV too high. These figures are from before hydrogen was tethered to the anions in the melt. The channel's gap, which the barrier for electrons subtracts, is unchecked, as are the density, the permittivity and the bonds.", "properties": {}}, "caveats": ["The barriers rest on the dipoles of the film's faces, which the potential and the assumed amount of hydrogen set, and the standard errors leave that out. The potential feels no long-range field, and nothing keeps a film unpolarised. So a stack's barriers are for the film's middle, between faces whose own can differ by 2 eV. An insulator that is grown on a sheet may meet it quite differently, and its screening of the sheet's gap isn't included.", "A stack has a gap if r²SCAN gives it over 0.3 eV at its one k-point. The others are averaged in, and the mean is unsound if they are the majority.", "By our own rule, a cell is partly crystallised if its cations' strongest Bragg peak is over half a perfect crystal's. Glassy ones have 0.15 to 0.4 of it, and some lie between.", "The hybrid's gaps of these glasses can miss those of real films by about 2 eV either way. Silica's is 9.9 eV against a measured 8.9 (Afanas'ev and Stesmans, 2000).", "The quick quench leaves defects in some films, such as molecules of water, or silicon with under four anions."], "this_stack": {"electron_barrier_ev": 1.493, "hole_barrier_ev": 1.883, "r2scan_gap_at_one_k_point_ev": 2.107}, "mean_of_all_stacks": {"electron_barrier_ev": 1.167, "hole_barrier_ev": 2.209, "percent_with_a_gap": 100.0}, "partly_crystallised": false, "strongest_bragg_peak_of_the_cations": 0.242, "closest_pair_across_without_hydrogen": {"atoms": "S–O", "angstrom": 2.97}, "hydrogens_on_no_anion": 0, "oxygens_with_two_or_more_hydrogens": 1, "quench_ps": 13.8, "structure_from_learned_potential": {"lattice_angstrom": [[11.0, 0.0, 0.0], [-5.5, 9.526, 0.0], [0.0, 0.0, 24.637]], "sites_fractional": [["Mo", 0.1505, 0.6792, 0.0674], ["S", 0.8142, 0.3423, 0.0053], ["S", 0.8153, 0.3445, 0.1291], ["Mo", 0.3159, 0.0116, 0.068], ["S", 0.9843, 0.6788, 0.0041], ["S", 0.9838, 0.6782, 0.1306], ["Mo", 0.1497, 0.1769, 0.0687], ["S", 0.8172, 0.8443, 0.0048], ["S", 0.8171, 0.8441, 0.1309], ["Mo", 0.3183, 0.5104, 0.0687], ["S", 0.984, 0.1767, 0.0047], ["S", 0.9831, 0.1779, 0.1314], ["Mo", 0.4823, 0.8435, 0.0682], ["S", 0.1524, 0.5107, 0.0053], ["S", 0.1494, 0.5113, 0.1305], ["Mo", 0.4833, 0.3439, 0.0683], ["S", 0.15, 0.0123, 0.005], ["S", 0.1499, 0.0105, 0.1315], ["Mo", 0.6506, 0.678, 0.0678], ["S", 0.316, 0.3436, 0.006], ["S", 0.3171, 0.3439, 0.132], ["Mo", 0.8173, 0.0105, 0.0679], ["S", 0.4832, 0.677, 0.0051], ["S", 0.4844, 0.6779, 0.1314], ["Mo", 0.6478, 0.1756, 0.0679], ["S", 0.3176, 0.8469, 0.0051], ["S", 0.3157, 0.8456, 0.1307], ["Mo", 0.8169, 0.5122, 0.0671], ["S", 0.483, 0.1773, 0.0048], ["S", 0.4828, 0.1772, 0.1313], ["Mo", 0.9841, 0.845, 0.0678], ["S", 0.6494, 0.5111, 0.0045], ["S", 0.6512, 0.5121, 0.1309], ["Mo", 0.9828, 0.3425, 0.0673], ["S", 0.6494, 0.0097, 0.0049], ["S", 0.6492, 0.0099, 0.1308], ["O", 0.4112, 0.6701, 0.6809], ["O", 0.8464, 0.4686, 0.7771], ["O", 0.7536, 0.1749, 0.8799], ["Ta", 0.2825, 0.9486, 0.6987], ["O", 0.5888, 0.5523, 0.5193], ["Ta", 0.259, 0.4452, 0.3357], ["Be", 0.2576, 0.2162, 0.4115], ["Ta", 0.6418, 0.4771, 0.4649], ["O", 0.4878, 0.387, 0.6092], ["O", 0.8386, 0.5696, 0.4804], ["O", 0.3293, 0.148, 0.6858], ["O", 0.238, 0.7042, 0.8974], ["O", 0.2055, 0.0856, 0.3615], ["O", 0.4232, 0.3301, 0.4087], ["O", 0.3418, 0.8244, 0.3504], ["O", 0.6534, 0.1184, 0.7745], ["Ta", 0.6643, 0.0499, 0.7031], ["O", 0.3208, 0.4638, 0.7717], ["O", 0.222, 0.1479, 0.5779], ["O", 0.098, 0.4873, 0.7103], ["O", 0.5345, 0.5105, 0.8313], ["Ta", 0.0729, 0.1237, 0.5253], ["O", 0.234, 0.4068, 0.8812], ["Ta", 0.6894, 0.9681, 0.4858], ["O", 0.9822, 0.1583, 0.5998], ["O", 0.3678, 0.7515, 0.7946], ["O", 0.3982, 0.0516, 0.4165], ["O", 0.6639, 0.5335, 0.7256], ["O", 0.4406, 0.4804, 0.3095], ["O", 0.612, 0.8806, 0.3338], ["Ta", 0.2924, 0.6012, 0.7392], ["Ta", 0.0208, 0.6235, 0.4547], ["O", 0.0969, 0.6743, 0.5397], ["O", 0.743, 0.9504, 0.7381], ["O", 0.2024, 0.8943, 0.6267], ["Ta", 0.7322, 0.0831, 0.3345], ["Ta", 0.0818, 0.1243, 0.3195], ["Ta", 0.0141, 0.2852, 0.6518], ["O", 0.0297, 0.9244, 0.5355], ["Ta", 0.4827, 0.7876, 0.3922], ["O", 0.1913, 0.9322, 0.8741], ["O", 0.3267, 0.9684, 0.5183], ["O", 0.029, 0.429, 0.6009], ["O", 0.96, 0.4205, 0.9036], ["O", 0.8828, 0.0551, 0.4972], ["O", 0.0155, 0.6348, 0.2724], ["O", 0.1543, 0.8086, 0.4455], ["O", 0.0947, 0.5054, 0.47], ["O", 0.5388, 0.2813, 0.7984], ["O", 0.4666, 0.0034, 0.868], ["O", 0.2496, 0.9245, 0.2796], ["O", 0.1604, 0.3419, 0.5303], ["O", 0.6491, 0.5642, 0.3973], ["O", 0.6842, 0.0808, 0.4141], ["O", 0.3126, 0.9803, 0.7801], ["Be", 0.6078, 0.5208, 0.5801], ["Ta", 0.7751, 0.6376, 0.6652], ["O", 0.9652, 0.5718, 0.3823], ["O", 0.1186, 0.5256, 0.807], ["O", 0.441, 0.2293, 0.3103], ["O", 0.4739, 0.0117, 0.6909], ["O", 0.3356, 0.6339, 0.5719], ["Ta", 0.1604, 0.8683, 0.5529], ["O", 0.6447, 0.8224, 0.4348], ["O", 0.5539, 0.0816, 0.3211], ["O", 0.2179, 0.7511, 0.714], ["Ta", 0.6103, 0.1747, 0.8385], ["O", 0.8088, 0.6576, 0.8331], ["O", 0.0988, 0.9429, 0.7289], ["Ta", 0.1569, 0.5043, 0.544], ["Ta", 0.0243, 0.5996, 0.7496], ["O", 0.9495, 0.9464, 0.8052], ["Ta", 0.1361, 0.5097, 0.8803], ["Be", 0.3206, 0.9084, 0.4576], ["O", 0.1626, 0.2941, 0.2799], ["O", 0.91, 0.3746, 0.2443], ["O", 0.6132, 0.6523, 0.6225], ["O", 0.9022, 0.0661, 0.3452], ["Ta", 0.2988, 0.8449, 0.8415], ["Ta", 0.8935, 0.4709, 0.3157], ["O", 0.7213, 0.4589, 0.3073], ["O", 0.1725, 0.2919, 0.3821], ["O", 0.0148, 0.1535, 0.7107], ["O", 0.4317, 0.8545, 0.4538], ["Ta", 0.3471, 0.363, 0.8363], ["O", 0.6986, 0.377, 0.8719], ["O", 0.5566, 0.2935, 0.5003], ["O", 0.6164, 0.9199, 0.6438], ["O", 0.2192, 0.3598, 0.6544], ["Ta", 0.5427, 0.4101, 0.3466], ["O", 0.9394, 0.6439, 0.6919], ["Ta", 0.3716, 0.0435, 0.3348], ["O", 0.6057, 0.842, 0.5441], ["Ta", 0.2153, 0.7284, 0.2872], ["O", 0.2266, 0.1768, 0.8096], ["O", 0.174, 0.1498, 0.465], ["O", 0.6672, 0.3309, 0.4075], ["O", 0.8584, 0.8375, 0.6707], ["O", 0.0487, 0.9959, 0.2638], ["O", 0.1565, 0.5352, 0.3202], ["O", 0.3095, 0.7134, 0.2334], ["Ta", 0.1386, 0.9799, 0.8092], ["Ta", 0.3171, 0.2652, 0.6347], ["Ta", 0.9242, 0.9683, 0.7289], ["O", 0.6451, 0.1076, 0.5103], ["O", 0.8496, 0.2893, 0.3387], ["O", 0.0956, 0.7467, 0.8033], ["Ta", 0.5762, 0.1723, 0.4519], ["O", 0.3702, 0.5938, 0.3888], ["Ta", 0.5166, 0.7449, 0.6095], ["O", 0.4021, 0.2891, 0.8962], ["O", 0.7591, 0.548, 0.6018], ["O", 0.8154, 0.2124, 0.6756], ["Ta", 0.681, 0.4815, 0.7998], ["O", 0.7705, 0.1112, 0.2551], ["H", 0.8557, 0.2674, 0.2418], ["H", 0.1028, 0.9503, 0.2554], ["H", 0.7038, 0.0486, 0.2288], ["H", 0.9398, 0.4198, 0.2095], ["H", 0.4962, 0.3372, 0.9106], ["H", 0.8395, 0.2589, 0.8928], ["H", 0.7898, 0.4149, 0.8897], ["H", 0.7822, 0.7159, 0.8529]]}, "structure_after_r2scan": {"lattice_angstrom": [[11.0, 0.0, 0.0], [-5.5, 9.526, 0.0], [0.0, 0.0, 24.637]], "sites_fractional": [["Mo", 0.1332, 0.6793, 0.0675], ["S", 0.797, 0.3429, 0.005], ["S", 0.7982, 0.3451, 0.1305], ["Mo", 0.2993, 0.0123, 0.0682], ["S", 0.9666, 0.6788, 0.0038], ["S", 0.9665, 0.6786, 0.131], ["Mo", 0.1328, 0.1788, 0.0687], ["S", 0.7996, 0.8454, 0.0045], ["S", 0.8001, 0.845, 0.1313], ["Mo", 0.3011, 0.5118, 0.0691], ["S", 0.9664, 0.1779, 0.0045], ["S", 0.9657, 0.1789, 0.1316], ["Mo", 0.4656, 0.8443, 0.0687], ["S", 0.136, 0.5113, 0.0049], ["S", 0.1319, 0.512, 0.1312], ["Mo", 0.4664, 0.3448, 0.0687], ["S", 0.1333, 0.0133, 0.0046], ["S", 0.1323, 0.0111, 0.1318], ["Mo", 0.633, 0.6785, 0.068], ["S", 0.2999, 0.3452, 0.0059], ["S", 0.3001, 0.3447, 0.1325], ["Mo", 0.7996, 0.0117, 0.0681], ["S", 0.4658, 0.6781, 0.0049], ["S", 0.4678, 0.6786, 0.1322], ["Mo", 0.6317, 0.1771, 0.0685], ["S", 0.301, 0.8474, 0.0051], ["S", 0.2983, 0.8455, 0.1313], ["Mo", 0.7997, 0.5121, 0.0675], ["S", 0.4665, 0.1781, 0.0051], ["S", 0.4656, 0.1778, 0.1321], ["Mo", 0.9666, 0.8452, 0.0677], ["S", 0.632, 0.5111, 0.0044], ["S", 0.634, 0.5125, 0.1315], ["Mo", 0.9655, 0.3443, 0.0675], ["S", 0.6318, 0.0105, 0.005], ["S", 0.6327, 0.0107, 0.1319], ["O", 0.4157, 0.6706, 0.6798], ["O", 0.8452, 0.4658, 0.7764], ["O", 0.7544, 0.1752, 0.8751], ["Ta", 0.2833, 0.9434, 0.696], ["O", 0.5881, 0.5412, 0.5181], ["Ta", 0.265, 0.4521, 0.3328], ["Be", 0.2749, 0.2262, 0.411], ["Ta", 0.6313, 0.4577, 0.4634], ["O", 0.4978, 0.3891, 0.6127], ["O", 0.8321, 0.553, 0.4819], ["O", 0.3332, 0.1437, 0.6862], ["O", 0.2395, 0.7032, 0.8962], ["O", 0.2182, 0.096, 0.3617], ["O", 0.4427, 0.3394, 0.4092], ["O", 0.3487, 0.8281, 0.3498], ["O", 0.6511, 0.1216, 0.7708], ["Ta", 0.6682, 0.0486, 0.7014], ["O", 0.3241, 0.4639, 0.7713], ["O", 0.236, 0.1588, 0.5776], ["O", 0.0982, 0.4818, 0.71], ["O", 0.5349, 0.5097, 0.8317], ["Ta", 0.0888, 0.1341, 0.5249], ["O", 0.2324, 0.4047, 0.8801], ["Ta", 0.7043, 0.9659, 0.4854], ["O", 0.9944, 0.1638, 0.5986], ["O", 0.3691, 0.7495, 0.7927], ["O", 0.3984, 0.0456, 0.4141], ["O", 0.6649, 0.5342, 0.725], ["O", 0.4479, 0.4859, 0.3059], ["O", 0.6224, 0.883, 0.3325], ["Ta", 0.2952, 0.5999, 0.7379], ["Ta", 0.0149, 0.62, 0.4569], ["O", 0.105, 0.6754, 0.5404], ["O", 0.7454, 0.9512, 0.7372], ["O", 0.2191, 0.8984, 0.621], ["Ta", 0.7399, 0.0871, 0.3383], ["Ta", 0.0864, 0.1293, 0.3228], ["Ta", 0.0208, 0.2869, 0.6519], ["O", 0.048, 0.9337, 0.5354], ["Ta", 0.4953, 0.794, 0.3917], ["O", 0.1933, 0.9316, 0.8719], ["O", 0.3503, 0.9839, 0.5134], ["O", 0.0356, 0.4301, 0.6007], ["O", 0.9572, 0.42, 0.9017], ["O", 0.8979, 0.0557, 0.4954], ["O", 0.0241, 0.6398, 0.2718], ["O", 0.1507, 0.8122, 0.4525], ["O", 0.0858, 0.4995, 0.4704], ["O", 0.5355, 0.2817, 0.7972], ["O", 0.467, 0.0011, 0.8662], ["O", 0.2584, 0.9304, 0.2793], ["O", 0.1657, 0.3466, 0.5288], ["O", 0.6648, 0.5598, 0.3963], ["O", 0.6753, 0.0593, 0.4158], ["O", 0.3132, 0.9763, 0.778], ["Be", 0.6123, 0.5185, 0.5793], ["Ta", 0.7767, 0.6356, 0.6639], ["O", 0.9701, 0.5781, 0.3831], ["O", 0.1208, 0.5251, 0.8063], ["O", 0.4538, 0.2372, 0.3112], ["O", 0.4724, 0.9994, 0.6899], ["O", 0.3411, 0.6377, 0.5701], ["Ta", 0.1776, 0.875, 0.5466], ["O", 0.6499, 0.815, 0.4357], ["O", 0.5649, 0.086, 0.3205], ["O", 0.2156, 0.7453, 0.7123], ["Ta", 0.6079, 0.1736, 0.8359], ["O", 0.8089, 0.6562, 0.833], ["O", 0.0996, 0.939, 0.7261], ["Ta", 0.1602, 0.5087, 0.5434], ["Ta", 0.0245, 0.5952, 0.7493], ["O", 0.9524, 0.9441, 0.8032], ["Ta", 0.1348, 0.5077, 0.8803], ["Be", 0.3208, 0.9032, 0.4536], ["O", 0.161, 0.2965, 0.2808], ["O", 0.9196, 0.3736, 0.2451], ["O", 0.6156, 0.6501, 0.621], ["O", 0.9133, 0.0756, 0.3539], ["Ta", 0.2997, 0.8423, 0.8401], ["Ta", 0.9084, 0.4761, 0.3162], ["O", 0.7324, 0.4592, 0.3083], ["O", 0.1917, 0.3056, 0.382], ["O", 0.0195, 0.1518, 0.7096], ["O", 0.4279, 0.8464, 0.4531], ["Ta", 0.3475, 0.3615, 0.8362], ["O", 0.6955, 0.3747, 0.8706], ["O", 0.5342, 0.2785, 0.5061], ["O", 0.6218, 0.9209, 0.6413], ["O", 0.226, 0.3609, 0.6559], ["Ta", 0.5537, 0.4212, 0.3423], ["O", 0.939, 0.6406, 0.6921], ["Ta", 0.3828, 0.049, 0.3346], ["O", 0.6171, 0.8385, 0.5431], ["Ta", 0.224, 0.7348, 0.2871], ["O", 0.2279, 0.1764, 0.8077], ["O", 0.1924, 0.1621, 0.4649], ["O", 0.6697, 0.309, 0.4209], ["O", 0.8587, 0.8354, 0.6693], ["O", 0.0467, 0.9938, 0.2697], ["O", 0.1548, 0.5378, 0.3226], ["O", 0.3187, 0.7104, 0.2358], ["Ta", 0.1423, 0.9797, 0.807], ["Ta", 0.3258, 0.2675, 0.6369], ["Ta", 0.9269, 0.9663, 0.7275], ["O", 0.658, 0.1021, 0.5143], ["O", 0.856, 0.2935, 0.342], ["O", 0.0953, 0.7445, 0.8018], ["Ta", 0.5602, 0.1534, 0.4643], ["O", 0.3833, 0.6009, 0.3846], ["Ta", 0.5212, 0.7445, 0.608], ["O", 0.3994, 0.2871, 0.8965], ["O", 0.7654, 0.5491, 0.6002], ["O", 0.8209, 0.2114, 0.674], ["Ta", 0.6805, 0.4816, 0.7991], ["O", 0.7925, 0.11, 0.2597], ["H", 0.8746, 0.2667, 0.2446], ["H", 0.1039, 0.9519, 0.2605], ["H", 0.7338, 0.044, 0.2323], ["H", 0.9756, 0.4183, 0.2133], ["H", 0.491, 0.3344, 0.9131], ["H", 0.8393, 0.2589, 0.8889], ["H", 0.7873, 0.4104, 0.888], ["H", 0.7845, 0.7096, 0.8569]]}, "definitions": "The barrier for holes is the channel's valence edge less the insulator's, and that for electrons is the insulator's conduction edge less the channel's. By our own rule, the glass's valence edge passes over one filled level for every 20 anions, which in oxides usually puts it 0.2 to 0.7 eV under the highest, and with nitrogen can put it further. Its conduction edge passes over up to as many empty levels that are spread over fewer than ten atoms.", "run_times": ["r²SCAN and HSE06 on the channel in our DFT code, 2 runs (3 to 12 atoms): 8 to 30 s each on 16 vCPUs (AMD EPYC, Intel Xeon).", "melt, quench and vibrations of the glass with PET-MAD, 6 runs (97 atoms): 1,395 to 1,918 s each on 4 vCPUs (AMD EPYC).", "r²SCAN relaxation of the glass in our DFT code, 6 runs (97 atoms): 263 to 558 s each on 16 vCPUs (AMD EPYC, Intel Xeon).", "levels of the glass in our DFT code, once with HSE06 and twice with dielectric-dependent PBE0, 6 runs (97 atoms): 185 to 330 s each on 16 vCPUs (AMD EPYC).", "melt and quench of the film with PET-MAD, 16 runs (123 atoms): 1,360 to 2,225 s each on 4 vCPUs (AMD EPYC).", "relaxation of the sheet on the film with PET-MAD and D3, 16 runs (159 atoms): 484 to 1,127 s each on 4 vCPUs (AMD EPYC).", "r²SCAN+rVV10 relaxation of the stack in our DFT code, 16 runs (159 atoms): 62 to 156 s each on 16 vCPUs (AMD EPYC, Intel Xeon)."]}